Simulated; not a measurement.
{"film": "amorphous In–Zn oxide (In:Zn = 1:5)", "defect": "one H in an oxygen vacancy", "method": "Plane-wave PAW DFT in VASP 6.6.1, with the potentials In_d, Ga_d_GW, Zn, O and H, at 450 eV, in a periodic amorphous cell of about 72 metal atoms, made self-consistent at the one k-point (¼, ¼, ¼). Each run begins with a rough one in PBEsol, which in a charged cell gives a BRMIX warning, as it starts from neutral atoms. Every run is a single point at a structure that r²SCAN relaxed in our DFT code, in a cell that a learned potential had quenched. A defect's structure is a minimum from a search about one site. It needn't be the lowest there, nor its charge the stable one. The cell has one defect for about 100 O, and a uniform background cancels any charge. Its O are matched to the perfect film's by the least movement, which also names any vacant site, and a distance from the defect is from the nearest of that site and its H. r²SCAN and LAK are meta-GGAs, and HSE06 is a screened hybrid. A quadrupole coupling, as NMR sees it, is C_Q = eQV_zz/h, where V_zz is the largest principal value in size of the electric field gradient at the nucleus, with the atoms at rest and no spin. η is that tensor's asymmetry, from 0 to 1, and near 1 the sign of C_Q means little. Q is 2.85783 for ²H, −25.58 for ¹⁷O, 772 for ¹¹⁵In, 107 for ⁷¹Ga and 122 for ⁶⁷Zn, in mb (Pyykkö, Mol. Phys. 116, 1328, 2018), the last good to 8%. The cores are frozen, so their polarisation is left out. The atoms described are any H, any hydroxyl's O, the nearest metal to any H on metal and, where electrons are trapped, the nearby metal or pair of metals whose spheres gain most s electrons in r²SCAN. Beside an H, those must also match the metals that hold the electrons in our DFT code. If that leaves no O or no metal, the most changed one is added, which is that within 4 Å whose 1s level the defect moves most, up or down. In, Ga and Zn count as bonded to O within 2.65, 2.35 and 2.5 Å, and to H within 2.45, 2.2 and 2.25, and H to O within 1.3.", "film's_making": "The film is modelled by 6 cubic, periodic and stoichiometric cells of 150 atoms, with no surface and no hydrogen of their own. A learned potential cooled each from a melt, at 30 K/ps from 1,900 to 700 K, at no pressure. Most compositions were cooled more slowly, but those like this one then tend to crystallise. 2 more of this film's cells were dropped for beginning to crystallise. r²SCAN relaxed the cells to zero pressure, though a cube keeps a shear stress of about 1 GPa, and aged them: it put a vacancy (neutral, and +2) or a proton at each O, or a hydride beside each metal atom, relaxed, undid that and relaxed again, and kept any form that was over 0.04 eV lower with no O–O or metal–metal bond. A wider search can still find lower ones. A sputtered or ALD film isn't made so, and its structure may differ.", "known_errors": "Against PySCF's r²SCAN with all electrons in 11 small molecules, the gradients at In, Ga and Zn were on average 10 to 12% too small with the usual potentials, and 2 to 4% with semicore ones, which free the next s and p shells. With either they were about 4% too small at O, and 3% too large at H. In four cells of amorphous InGaZnO₄, semicore potentials raised In's by 10%, Ga's by 9% and Zn's by 4%. No value here is corrected for that. In five defects' cells with the usual potentials, a cutoff of 600 eV or four k-points moved an element's in r²SCAN by under 1% on average. No larger cell was tried, and no second code has repeated a film.", "lab_check": "Against seven measured couplings of Zn, Ga and O in crystalline oxides and hydroxides, r²SCAN's median miss was 20%, which misses our bar of 15%, LAK's 20% and HSE06's 18%. r²SCAN's were 20 to 26% too small at three Ga, 43% at the one Zn, and up to 17% too large at three O. With semicore potentials, which we tried afterwards, its median miss was 18%. We found none at In or H, or in a film.", "series": "Quadrupole couplings: single H atoms in oxygen vacancies in amorphous In–Zn oxide (In:Zn = 1:5)", "cell": {"name": "cell 3, site 145", "atoms_with_no_defect": "In12 Zn60 O78", "side_Å": 12.24, "film's_density_g/cm³": 5.92}, "charge": "+1", "hydrogen_is": "H on metal", "metals_about_the_vacant_site_in_the_perfect_film": "InZn3", "atoms_within_4_Å_of_the_defect_or_described_below,_by_their_numbers_in_this_cell,_xyz_in_Å": "the vacant site: -0.34 0.11 -0.53; H 149: 0.00 0.00 0.00; Zn 66: 0.85 -1.46 -0.09; Zn 53: 0.18 0.95 1.43; In 10: -0.36 1.22 -2.92; Zn 68: -2.13 -1.91 -0.23; O 75: 0.60 2.76 0.52; O 84: -0.49 -2.82 -0.72; O 144: 2.22 -1.31 -1.43; O 111: -1.82 -1.71 1.70; O 146: -0.18 -0.99 -3.39; O 125: -1.40 1.45 2.34; O 108: 1.52 0.22 2.71; Zn 60: -3.21 1.33 -1.24; Zn 50: 2.47 2.02 0.44; O 106: -2.41 0.96 -2.91; O 104: 1.68 -2.48 1.33; Zn 32: -2.71 0.04 2.11; Zn 34: -0.10 -2.73 2.10; O 96: -3.71 0.52 0.54; O 135: 3.50 0.36 0.70; Zn 61: 1.82 -0.78 -3.26; Zn 69: -0.54 -2.77 -2.69; O 79: -0.45 3.23 -2.39; Zn 70: 2.88 -1.06 2.05; O 117: -3.46 -1.70 -1.57; O 90: 1.68 1.20 -3.53; In 6: -1.01 3.95 -0.50", "about_this_form": ["A wider search in r²SCAN has since found a lower form at this site and charge."], "nuclei": [{"nucleus": "²H of atom 149", "is": "an H on metal", "neighbours_(and_how_many_O_each_metal_has)": "Zn at 1.69 Å (3 O), Zn at 1.72 Å (3 O); nearest O at 2.87 and 2.95 Å", "C_Q_MHz": {"r²SCAN": 0.049, "LAK": 0.05, "HSE06": 0.05}, "η": {"r²SCAN": 0.59, "LAK": 0.58, "HSE06": 0.61}}, {"nucleus": "¹⁷O of atom 84", "is": "the most changed O within 4 Å", "neighbours_(and_how_many_O_each_metal_has)": "Zn at 1.94 Å (4 O), Zn at 1.98 Å (4 O), Zn at 2.02 Å (3 O), Zn at 2.07 Å (4 O)", "from_the_defect_Å": 2.95, "in_the_perfect_film": "Zn at 1.97 Å (4 O), Zn at 1.99 Å (4 O), Zn at 2.01 Å (4 O), Zn at 2.03 Å (4 O)", "moved_from_there_Å": 0.04, "in_the_perfect_film_in_r²SCAN": {"C_Q_MHz": -2.26, "η": 0.56}, "C_Q_MHz": {"r²SCAN": -1.71, "LAK": -1.67, "HSE06": -1.71}, "η": {"r²SCAN": 0.27, "LAK": 0.25, "HSE06": 0.31}}, {"nucleus": "⁶⁷Zn of atom 66", "is": "the nearest metal to an H on metal", "neighbours": "O at 1.93, 1.94 and 2.02 Å; H at 1.69 Å; nearest metal Zn at 2.70 Å", "from_the_defect_Å": 1.69, "in_the_perfect_film": "O at 1.91, 1.93, 2.03 and 2.04 Å; nearest metal Zn at 2.70 Å", "moved_from_there_Å": 0.13, "in_the_perfect_film_in_r²SCAN": {"C_Q_MHz": 21.5, "η": 0.3}, "C_Q_MHz": {"r²SCAN": 12.4, "LAK": 12.6, "HSE06": 12.7}, "η": {"r²SCAN": 0.53, "LAK": 0.52, "HSE06": 0.54}}], "other_atoms_within_4_Å": {"columns": "the atom (and its neighbours), its distance from the defect in Å, C_Q in MHz in the perfect film in r²SCAN, the same here in r²SCAN, LAK and HSE06, and η here in r²SCAN", "rows": ["Zn 53 (3 O and 1 H, was 4 O) 1.72 14.7 16.3 16.5 16.7 0.80", "In 10 (5 O, was 6 O) 2.64 122 285 281 304 0.34", "Zn 68 (4 O) 2.72 -15.9 36.7 37.4 37.3 0.53", "O 75 (InZn3, was InZn4) 2.87 -3.96 -4.27 -4.08 -4.48 0.14", "O 144 (Zn4) 2.95 -1.25 -0.91 -0.84 -0.95 0.27", "O 111 (InZn3) 3.02 2.27 -1.32 -1.24 -1.27 0.71", "O 146 (InZn3) 3.07 2.11 2.32 2.18 2.40 0.64", "O 125 (Zn4) 3.09 2.67 2.46 2.35 2.53 0.92", "O 108 (Zn4) 3.11 -3.12 -2.62 -2.61 -2.67 0.45", "Zn 60 (4 O) 3.19 33.9 33.9 34.5 34.3 0.37", "Zn 50 (4 O) 3.22 17.1 16.6 17.0 16.9 0.68", "O 106 (In2Zn2) 3.27 -2.00 -2.40 -2.27 -2.52 0.84", "O 104 (Zn4) 3.28 3.43 3.66 3.56 3.75 0.24", "Zn 32 (4 O) 3.43 -9.5 -10.6 -10.7 -10.9 0.35", "Zn 34 (4 O) 3.45 10.5 11.0 11.1 11.3 0.20", "O 96 (Zn4) 3.55 -1.63 -1.52 -1.43 -1.60 0.90", "O 135 (Zn4) 3.59 1.16 -1.43 -1.40 -1.43 0.96", "Zn 61 (4 O) 3.60 14.7 17.7 18.0 18.1 0.67", "Zn 69 (4 O) 3.61 -13.5 -12.2 -12.4 -12.8 0.11", "O 79 (In2Zn) 3.63 5.38 5.75 5.34 6.01 0.19", "Zn 70 (4 O) 3.69 20.3 19.5 19.9 19.8 0.39", "O 117 (InZn3) 3.75 -2.40 -2.73 -2.63 -2.80 0.08", "O 90 (In2Zn2) 3.79 2.19 -1.79 -1.77 -1.85 0.83", "In 6 (5 O) 3.90 -166 -154 -153 -163 0.43"]}, "run_times": ["r²SCAN ground state, with core levels and field gradients, in VASP, 2 runs (150 atoms): 373 to 383 s each on 16 vCPUs (AMD EPYC).", "LAK ground state, with core levels and field gradients, in VASP (150 atoms): 485 s on 16 vCPUs (Intel Xeon).", "HSE06 ground state, with core levels and field gradients, in VASP (150 atoms): 2,649 s on 16 vCPUs (AMD EPYC)."]}